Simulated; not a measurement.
{"formula": "NiCo2O6", "space_group": "C2/m", "property": "magnetic ground state among collinear orders", "method": {"name": "r²SCAN+U+rVV10 (U = 2.4 eV on Ni and 2.3 eV on Co)", "program": "dft", "known_error": "On oxides and halides with a U in our tests, it told rightly whether a magnet has a net moment or is an antiferromagnet in 158 of 184, missed measured ordered moments by 0.3 μB on average, and gave an order to 10 of 11 that really have none. Its competing phases and elements may have used any of our builds. Put on one zero, their energies agreed within 0.13 meV per atom in nine of ten, but about one magnetic run in fifty ended in another state."}, "notes": ["The moments are spins alone, and a site's is that within a sphere whose radius is about 0.4 of its atom's shortest bond.", "In our tests on oxides, the gap in r²SCAN with a U missed measured ones by 0.5 eV on average, and was about as often too wide as too narrow."], "caution": "Some of these results are doubtful; see the notes after them.", "values": {"magnetic_order": "antiferromagnetic", "kind_of_order_is_decided_in_this_method": true, "net_moment_μB_per_formula_unit": 0.0, "site_moments_μB": {"Co": [1.03, -1.03]}, "list_of_orders": [{"order": "the ground state's order (spins opposed in all of the Co–Co pairs at 2.78 Å, half at 2.81 Å and 1/3 at 4.67 Å)", "energy_meV_per_magnetic_atom": -9.7}, {"order": "spins opposed in all of the Co–Co pairs at 2.78 Å, half at 2.81 Å and 2/3 at 4.67 Å", "energy_meV_per_magnetic_atom": -9.0}, {"order": "spins opposed in none of the Co–Co pairs at 2.78 Å, all at 2.81 Å and 1/3 at 4.67 Å", "energy_meV_per_magnetic_atom": -8.6}, {"order": "spins opposed in none of the Co–Co pairs at 2.78 Å, all at 2.81 Å and 2/3 at 4.67 Å", "energy_meV_per_magnetic_atom": -8.1}, {"order": "parallel spins", "energy_meV_per_magnetic_atom": 0}]}, "structure": {"cell": {"a": 11.899, "b": 2.794, "c": 5.43, "beta": 100.81}, "sites": [["Ni", "2a", 0, 0, 0], ["Co", "4i", 0.3338, 0, 0.6668], ["O", "4i", 0.1575, 0, 0.1032], ["O", "4i", 0.1748, 0, 0.5633], ["O", "4i", 0.4928, 0, 0.7712]], "relaxed_in": "r²SCAN+U+rVV10 (U = 2.4 eV on Ni and 2.3 eV on Co)", "starting_structure": "a calculated one from the Materials Project"}, "ground_state": {"method": "r²SCAN+U+rVV10", "program": "dft", "energy_above_hull_meV_per_atom": 185}, "notes_on_the_results": {"notes": ["By their coarse meshes of k-points, the list's energies can be several meV off.", "Spins are opposed in 3/4 of the Co–Co pairs at 2.80 Å. The spins form alternating (111) layers, 2.4 Å apart.", "This is the lowest state found from 23 collinear starts. The list's distances and energies, per Co, are from rougher runs with fewer k-points, on the structure relaxed from parallel spins. With the two compared states relaxed and with the full k-points, this state lies 11.6 meV per Co below parallel spins. The list leaves out further states, from −7.9 up.", "The electrons with a U may settle in several states, and this is the lowest that a search found in this cell."]}}